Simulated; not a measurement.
{"formula": "Rb2Cd2O3", "space_group": "P2_1/c", "property": "band gap", "method": {"name": "HSE06, without phonons or spin–orbit coupling, but for the values that name the coupling", "program": "dft", "known_error": "In our tests on 31 oxides and halides of Zn, Cd, Ga, In, Ge, Sn or Sb, HSE06's gap was nearly always narrower than the measured one, by 0.55 eV on average."}, "structure": {"cell": {"a": 6.469, "b": 6.806, "c": 6.854, "beta": 115.72}, "sites": [["Rb", "4e", 0.1828, 0.1434, 0.4255], ["Cd", "4e", 0.3325, 0.6208, 0.5715], ["O", "2a", 0, 0, 0], ["O", "4e", 0.404, 0.6223, 0.2818]], "relaxed_in": "r²SCAN", "starting_structure": "a calculated one from the Materials Project"}, "values": {"band_gap_eV": 1.95, "gap_type": "direct", "valence_top_at": "Γ", "conduction_bottom_at": "Γ", "least_direct_gap_eV": 1.95, "band_gap_with_spin_orbit_eV": 1.95}, "ground_state": {"method": "r²SCAN", "program": "dft", "energy_above_hull_meV_per_atom": 0, "band_gap_eV": 1.09, "magnetic_order": "none"}, "notes_on_the_results": {"notes": ["Spin–orbit coupling doesn't change the gap in r²SCAN on this structure, and so is taken not to change HSE06's."]}, "run_times": {"this_property": ["HSE06 single point with band energies (14 atoms, 72 k-points, bands at 5 k-points): 18 s on 16 vCPUs (AMD EPYC).", "r²SCAN+SOC single point with band energies (14 atoms, 32 k-points, with a search for the band edges over many further k-points): 15 s on 16 vCPUs (Intel Xeon).", "Together these used 8.8 vCPU-minutes.", "Of these, the runs added for a study of the band edges with spin–orbit coupling (methods run: r²SCAN+SOC) used 4.0 vCPU-minutes.", "A calculation may also rest on runs that weren't added for it."]}}